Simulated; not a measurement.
{"formula": "Pd3Au4Zn2", "space_group": "C2/m", "property": "optical response and colour of a metal", "method": {"name": "r²SCAN", "program": "dft", "known_error": "In our tests on 21 metals, its reflectance near 633 nm missed the measured one by 4 percentage points in the median, but by 19 to 28 in copper, TiN and AuAl₂, and in an earlier test by 38 in VN."}, "notes": ["The spectrum is that of independent particles, without local fields or spin–orbit coupling. The free electrons' damping isn't calculated, but taken as 0.1 eV. The transitions between bands are smeared by 0.1 eV, and their lifetimes, which would smooth peaks and dips, are left out.", "A reflectance is a flat surface's at normal incidence, and the colour is that of its mirror reflection in daylight. They and ε are means over polarisations. The film is free-standing and has that mean ε, and the sunlight is AM1.5G. The sphere is far smaller than the wavelength, and a value for a range is a mean over photon energy.", "r²SCAN puts the filled d bands of Au too high, so any transitions from them begin too low, in a true metal by some tenths of an eV.", "The lowest plasmon is taken as the first energy at which ε₁ rises through zero with an ε₂ under 2, or under 5 if that zero is sharp."], "values": {"unscreened_plasma_energy_of_free_electrons_eV": 5.84, "least_unscreened_plasma_energy_over_polarisations_eV": 5.12, "polarisation_of_plasmon_and_onset": "in the direction in which the crystal conducts best", "lowest_plasmon_eV": null, "interband_onset_eV": null, "reflectance_percent": {"450 nm": 53, "550 nm": 59, "633 nm": 62, "650 nm": 62}, "permittivity_at_633_nm": {"ε1": -7.9, "ε2": 17}, "interband_ε2": {"0.5 eV": 66, "0.75 eV": 41, "1 eV": 33, "1.25 eV": 25, "1.5 eV": 20, "2 eV": 16, "3 eV": 11, "5 eV": 5.3}, "plasmonic_quality_−ε1/ε2_at_633_nm": 0.47, "colour_CIELAB": {"L*": 81, "a*": 1, "b*": 5, "C*": 5}, "sunlight_absorbed_by_an_opaque_piece_percent": 33, "daylight_through_a_10_nm_film_percent": 28, "width_of_hyperbolic_range_eV": 0.0, "absorption_of_a_small_sphere_in_water_um2_per_um3": {"400 to 700 nm": 20, "700 to 1350 nm": 4.9}, "mean_interband_ε2_from_800_to_2500_nm": 34}, "structure": {"cell": {"a": 15.963, "b": 2.85, "c": 6.613, "beta": 101.86}, "sites": [["Pd", "2a", 0, 0, 0], ["Pd", "4i", 0.1143, 0, 0.384], ["Au", "4i", 0.2737, 0, 0.2822], ["Au", "4i", 0.4479, 0, 0.3069], ["Zn", "4i", 0.3556, 0, 0.9276]], "relaxed_in": "r²SCAN", "starting_structure": "a calculated one from the Alexandria database"}, "ground_state": {"method": "r²SCAN", "program": "dft", "energy_above_hull_meV_per_atom": 97, "magnetic_order": "none"}, "notes_on_the_results": {"notes": ["The free electrons' plasma energy is 5.84 eV (6.5 along b, 5.8 nearly perpendicular to the bc plane and 5.1 at 5° from c). The plasmon is given for light polarised in the direction in which the crystal conducts best. That polarisation's ε₁ first rises through zero at 7.59 eV, but with an ε₂ of 3.1 that is too damped to count as a plasmon. With such a loss a zero counts only if its width is under a fifth of its energy, and this one's width is more than that energy. That polarisation has no plasmon up to 24 eV.", "For light polarised in the direction in which the crystal conducts best, the ε₂ of the transitions between bands is already over 1 at 0.3 eV, the lowest energy that is looked at, so no onset is given.", "At 633 nm, depending on the polarisation, the reflectance runs from 58 to 65%, a contrast of 8 points by the unrounded values.", "The absorption of a small sphere of it in water has no strong, clear peak between 0.5 and 5 eV, but rises to 85 μm² per μm³ by 5 eV. The sphere's plasmon needs ε₁ near −3.5 and a small ε₂.", "From 6.48 eV to 8 eV, the highest that is looked at, ε₁ is negative for one polarisation and positive for another. But to count as hyperbolic it has to be larger in size than ε₂ in both, and no such range is 0.05 eV wide. Within that stretch it comes nearest at 7.48 eV, where ε is −0.51 + 3.5i at 48° from c and 0.29 + 3.5i at 37° from a."]}, "run_times": {"this_property": ["r²SCAN single point with independent-particle optics (9 atoms, 450 k-points, 225-point k-mesh for the optics, 140 bands, k·p interpolation between the k-points): 4.5 min on 4 vCPUs (Intel Xeon)."]}}